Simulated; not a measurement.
{"formula": "CaNiGa2", "space_group": "Cmcm", "property": "Bader charges", "method": {"name": "r²SCAN, with Bader's analysis of the density", "program": "our DFT code", "known_error": "In our tests on over 100 crystals, our DFT code's and VASP's mean charges of an element differed by 0.01 e in the median, and by about 0.3 e at most, in perchlorates, where our DFT code's match a calculation with all the electrons."}, "notes": ["A Bader charge is not an oxidation state: in a salt it's usually smaller, and in an alloy it also counts how the atoms share the space.", "Our own script averages the atoms' charges, and gives any maximum of the density on a bond between two like atoms of a non-metal or metalloid to those atoms.", "Electrons between the atoms, as in an electride, count as an atom's unless the density has a maximum there."], "structure": {"cell": {"a": 4.003, "b": 10.407, "c": 6.898}, "sites": [["Ca", "4c", 0, 0.0552, 0.25], ["Ni", "4c", 0, 0.7813, 0.25], ["Ga", "8f", 0, 0.3349, 0.0573]], "relaxed_in": "r²SCAN", "starting_structure": "a measured one from the Crystallography Open Database"}, "values": {"mean_charges_e": {"Ca": 1.36, "Ni": -0.79, "Ga": -0.29}, "mean_basin_volumes_Å3": {"Ca": 13.9, "Ni": 16.9, "Ga": 20.5}}, "ground_state": {"method": "r²SCAN", "program": "our DFT code", "energy_above_hull_meV_per_atom": 5, "magnetic_order": "none"}, "run_times": {"this_property": ["Our DFT code, r²SCAN single point with Bader charges (8 atoms, 600 k-points): 23 s on 4 vCPUs (AMD EPYC)."]}}